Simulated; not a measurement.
{"formula": "Mg2TaVO6", "space_group": "R3", "property": "electronic permittivity and Born charges", "method": {"name": "HSE06 perturbation theory, with the ions held, on the structure from r²SCAN+U (U = 1 eV on V), in its magnetic order and averaged over that order's domains", "program": "dft", "known_error": "In our tests of HSE06 on 15 magnetic insulators, beside four in which it gave no value or didn't finish, the electronic permittivity was typically 6% from the measured one, and no crystal's mean error was much over 10%, except in two compounds of Eu, whose values were 20 and 51% too high."}, "notes": ["The indices and the reflectance, at normal incidence, hold well below the gap and above the vibrations, and the polarisability is by Clausius and Mossotti's relation. A single permittivity is a mean over directions, and the single index and the reflectance follow from the mean electronic permittivity. The principal indices are listed lowest first, and the birefringence is their spread.", "Tensors have x along a and y in the plane of a and b, and a Born tensor is that of the atom at its site's listed position, with a row for each direction of the field. An element's sites are numbered in the structure's order.", "The structure's stability wasn't tested in HSE06.", "The values leave out spin–orbit coupling.", "The remaining notes are on the crystal's structure and ground state.", "In our tests on oxides, the gap in r²SCAN with a U missed measured ones by 0.5 eV on average, and was about as often too wide as too narrow.", "r²SCAN+U can choose the wrong magnetic order, or give one to a crystal that really has none."], "values": {"electronic_permittivity": 4.14, "refractive_index": 2.04, "principal_refractive_indices": [2.025, 2.041, 2.041], "birefringence": 0.016, "reflectance_below_the_gap": 0.116, "electronic_polarisability_Å3_per_formula_unit": 12.9, "electronic_permittivity_tensor": [[4.16, 0, 0], [0, 4.16, 0], [0, 0, 4.1]], "born_charges_e": [{"site": "Mg1", "mean": 2.17, "tensor": [[2.14, 0.31, 0], [-0.31, 2.14, 0], [0, 0, 2.22]]}, {"site": "Mg2", "mean": 2.07, "tensor": [[2.21, -0.17, 0], [0.17, 2.21, 0], [0, 0, 1.78]]}, {"site": "Ta", "mean": 6.56, "tensor": [[6.63, 0.89, 0], [-0.89, 6.63, 0], [0, 0, 6.43]]}, {"site": "V", "mean": 4.0, "tensor": [[3.98, -0.68, 0], [0.68, 3.98, 0], [0, 0, 4.05]]}, {"site": "O1", "mean": -2.44, "tensor": [[-1.79, 0.32, 0.29], [0.41, -3.16, -1.02], [0.42, -1.28, -2.37]]}, {"site": "O2", "mean": -2.5, "tensor": [[-2.97, 0.45, -1.14], [0.6, -2.06, 0.65], [-0.92, 0.52, -2.46]]}]}, "structure": {"cell": {"a": 5.14, "c": 13.871}, "sites": [["Mg", "3a", 0, 0, 0], ["Mg", "3a", 0, 0, 0.4962], ["Ta", "3a", 0, 0, 0.207], ["V", "3a", 0, 0, 0.7078], ["O", "9b", 0.0398, 0.3482, 0.2744], ["O", "9b", 0.0426, 0.6855, 0.776]], "relaxed_in": "r²SCAN+U (U = 1 eV on V)", "starting_structure": "a calculated one from the Alexandria database"}, "ground_state": {"method": "r²SCAN+U", "program": "dft", "energy_above_hull_meV_per_atom": 32, "magnetic_order": "antiferromagnetic"}, "run_times": {"this_property": ["HSE06 single point (20 atoms, 24 k-points, spin-polarised): 7.2 min on 16 vCPUs (AMD EPYC).", "HSE06 DFPT permittivity and Born charges with their ground state (20 atoms, 24 k-points, further k-points of its own for the field's response, spin-polarised): 5.6 min on 32 vCPUs (AMD EPYC).", "Together these used 4.9 vCPU-hours."]}}